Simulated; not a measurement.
{"formula": "NaAuTe", "space_group": "P6_3/mmc", "property": "optical response and colour of a metal", "method": {"name": "r²SCAN+rVV10", "program": "dft", "known_error": "In our tests on 21 metals, its reflectance near 633 nm missed the measured one by 4 percentage points in the median, but by 19 to 28 in copper, TiN and AuAl₂, and in an earlier test by 38 in VN."}, "notes": ["The spectrum is that of independent particles, without local fields or spin–orbit coupling. The free electrons' damping isn't calculated, but taken as 0.1 eV. The transitions between bands are smeared by 0.1 eV, and their lifetimes, which would smooth peaks and dips, are left out.", "A reflectance is a flat surface's at normal incidence, and the colour is that of its mirror reflection in daylight. They and ε are means over polarisations. The film is free-standing and has that mean ε, and the sunlight is AM1.5G. The sphere is far smaller than the wavelength, and a value for a range is a mean over photon energy. The dip is the lowest clear local minimum from 390 to 750 nm, and its place is only rough.", "r²SCAN+rVV10 puts the filled d bands of Au too high, so any transitions from them begin too low, in a true metal by some tenths of an eV."], "caution": "Some of these results are doubtful; see the notes after them.", "values": {"unscreened_plasma_energy_of_free_electrons_eV": null, "polarisation_of_plasmon_and_onset": "none, as they are those of the mean ε", "lowest_plasmon_eV": null, "interband_onset_eV": null, "reflectance_percent": {"450 nm": 32, "550 nm": 28, "633 nm": 27, "650 nm": 27}, "permittivity_at_633_nm": {"ε1": 7.8, "ε2": 4.2}, "dip_in_reflectance": {"wavelength_nm": 720, "reflectance_percent": 27}, "interband_ε2": {"0.5 eV": 16, "0.75 eV": 11, "1 eV": 7.0, "1.25 eV": 5.6, "1.5 eV": 4.8, "2 eV": 4.2, "3 eV": 6.9, "5 eV": 6.8}, "colour_CIELAB": {"L*": 60, "a*": 1, "b*": -5, "C*": 5}, "sunlight_absorbed_by_an_opaque_piece_percent": 70, "daylight_through_a_10_nm_film_percent": 59, "width_of_hyperbolic_range_eV": 0.0, "absorption_of_a_small_sphere_in_water_um2_per_um3": {"400 to 700 nm": 5.9, "700 to 1350 nm": 4.5}, "mean_interband_ε2_from_800_to_2500_nm": 8.3}, "structure": {"cell": {"a": 4.651, "c": 8.244}, "sites": [["Na", "2a", 0, 0, 0], ["Au", "2c", "1/3", "2/3", 0.25], ["Te", "2d", "1/3", "2/3", 0.75]], "relaxed_in": "r²SCAN+rVV10", "starting_structure": "a measured one from the Crystallography Open Database"}, "ground_state": {"method": "r²SCAN+rVV10", "program": "dft", "energy_above_hull_meV_per_atom": 19, "magnetic_order": "none"}, "notes_on_the_results": {"notes": ["In this method it is a semimetal, whose few free carriers depend on how the Fermi level is smeared. Their plasma energy comes out about 0.9 eV (1.1 across c and 0.2 along c), which is too rough to count as a value, and the plasmon gets none either.", "Up to 8 eV, the mean ε₂ of the transitions between bands has local peaks of 14 at 3.8 eV and 6.4 at 7.4 eV. It is already over 1 at 0.3 eV, the lowest energy that is looked at, so no onset is given.", "At 633 nm, depending on the polarisation, it reflects 30% across c and 21% along c, a contrast of 9 points.", "The absorption of a small sphere of it in water has no strong, clear peak between 0.5 and 5 eV, but rises to 63 μm² per μm³ by 5 eV. The sphere's plasmon needs ε₁ near −3.5 and a small ε₂.", "From 4.04 eV to 6.82 eV, ε₁ is negative for one polarisation and positive for another, and that is the widest of several such stretches. But to count as hyperbolic it has to be larger in size than ε₂ in both, and no such range is 0.05 eV wide. Within that stretch it comes nearest at 6.00 eV, where ε is −2.2 + 4.2i across c and 4.0 + 5.9i along c.", "The remaining notes are on the crystal's structure and ground state.", "The ground state's bands, in r²SCAN+rVV10, touch or overlap only slightly, and that functional can close a real gap."]}, "run_times": {"this_property": ["r²SCAN+rVV10 single point with independent-particle optics (6 atoms, 600 k-points, 44 empty bands): 27 min on 4 vCPUs (AMD EPYC)."]}}